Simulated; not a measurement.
{"formula": "NiRh3Zn4", "space_group": "P4/mmm", "property": "orbital make-up of the electronic states", "method": {"name": "r²SCAN, with Löwdin's projections of the states", "program": "our DFT code", "known_error": "In our tests on 61 crystals, our DFT code and VASP agreed within 0.05 eV on a centre and 1 point on a share nine times in ten, but another choice of orbitals often changes a share by 10 to 60% of itself, and typically moves a centre by 0.1 eV, or by 0.3 for an early metal's d and 0.7 for a metal's p."}, "notes": ["Our DFT code projects the states on free atoms' orbitals, made orthogonal by Löwdin's method, and our own script averages over energy, so counts and shares are approximate.", "A shell's centre is the mean energy of the middle 80% of its filled states, over all its element's atoms, and its marks are the means around their 10% and 90% points. Its count includes its share of the bonds, so a formally empty shell has one too.", "In our tests against measurement (in arXiv:1505.05245 and arXiv:2007.11150), r²SCAN put the d states of Zn and Cd 1.6 to 3.2 eV too high.", "Energies are from the Fermi level, and states are counted down to −12 eV, or −17 for Zn 3d. A shell may have gaps between its marks, so its centre is a mean and needn't be a level. Weight in a distant band can pull a mark far out, and the centre too.", "Densities of states are of both spins, and are converged to about 5%, except beside narrow peaks and in dips. Those at the Fermi level are averaged over about 0.1 eV, so beside a steep edge they take in its tail.", "The rest of the states lies in shells that aren't named, such as most elements' outer s, or in no orbital, as between the atoms. Most metals' empty p shells aren't projected on, so their neighbours' counts and shares take in part of that weight."], "structure": {"cell": {"a": 2.969, "c": 11.689}, "sites": [["Ni", "1a", 0, 0, 0], ["Rh", "1b", 0, 0, 0.5], ["Rh", "2g", 0, 0, 0.2418], ["Zn", "2h", 0.5, 0.5, 0.1163], ["Zn", "2h", 0.5, 0.5, 0.3715]], "relaxed_in": "r²SCAN", "starting_structure": "a calculated one from the Alexandria database"}, "values": {"filled_shells": {"Ni 3d": {"electrons_per_atom": 9.1, "centre_eV": -1.5, "lower_mark_eV": -3.1, "upper_mark_eV": -0.7}, "Rh 4d": {"electrons_per_atom": 8.7, "centre_eV": -2.0, "lower_mark_eV": -4.8, "upper_mark_eV": -0.5}, "Zn 3d": {"electrons_per_atom": 10.0, "centre_eV": -6.86, "lower_mark_eV": -7.3, "upper_mark_eV": -6.0}}, "states_at_the_fermi_level_per_eV_per_atom": 0.42, "mean_states_per_eV_per_atom_in_ranges_from_the_fermi_level": {"−1.5 to 0 eV": 1.41, "−0.3 to 0 eV": 0.57, "0 to 0.3 eV": 0.38, "0 to 1.5 eV": 0.27}, "shares_at_the_fermi_level_percent": {"Rh 4d": 58, "Ni 3d": 16, "Zn 3d": 2, "the rest": 24}, "states_at_the_fermi_level_per_eV_per_atom_of_its_element": {"Ni 3d": 0.55, "Rh 4d": 0.65, "Zn 3d": 0.018}}, "ground_state": {"method": "r²SCAN", "program": "our DFT code", "energy_above_hull_meV_per_atom": 5, "magnetic_order": "none"}, "notes_on_the_results": {"notes": ["Within 1.5 eV of the Fermi level the density of states, per eV and atom and averaged over about 0.1 eV, is highest (1.91) at −0.80 eV. It stays above half of that from −1.93 to −0.28 eV, which reaches beyond those 1.5 eV. Within 1.5 eV of the Fermi level it is lowest (0.21) at +0.80 eV."]}, "run_times": {"this_property": ["Our DFT code, r²SCAN single point with density of states (8 atoms, 432 k-points, 2,904-point k-mesh for the density of states): 48 s on 4 vCPUs (AMD EPYC)."]}}